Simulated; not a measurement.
{"formula": "Tl3Dy2SbTe6", "space_group": "C2/m", "property": "relaxed structure and formation energy", "method": {"name": "r²SCAN+rVV10", "program": "our DFT code"}, "notes": ["A learned potential took the relaxation's first steps, and DFT finished it. No distortion of lower symmetry was looked for, except any that an order of spins or orbitals brings, so the crystal may be unstable against one.", "The values with spin–orbit coupling rest on a further run, with no atom moved. All the others leave it out. In our tests on six compounds, our DFT code and VASP differed by 0.01 eV per atom on average in the coupling's effect on the formation energy.", "The hull is built from a list of measured and predicted phases of these elements, in the same method. Most of those were relaxed by a learned potential and then loosely by DFT, which in a few left the potential's cell as it was.", "A label such as Tl1 counts that element's sites, in the structure's order.", "Our list of phases has no other structure of this formula, so none was compared.", "Dy is calculated as trivalent, with its 4f electrons held in the core, so their moment and levels are left out. Its PAW file is pslibrary's, regenerated with an added f projector that was set by agreement with VASP.", "Holding 4f in the core leaves false steps in formation energy from one lanthanide to the next. The energy above the hull mostly cancels these steps. A frozen 4f shell overstates the lanthanides' contraction. In our r²SCAN tests against measured cells, insulators' volumes were typically 2% too large with Pr or Nd and 1 to 2% too small with Dy to Tm, against 0.5% too large with Y, La or Lu.", "Without spin–orbit coupling, a narrow gap in r²SCAN+rVV10 of a compound of Sb, Te, Hg or Tl can be too wide as well as too narrow.", "With spin–orbit coupling a gap in r²SCAN+rVV10 is usually too narrow, so it needn't be nearer the real one than the gap without.", "Its values with spin–orbit coupling are our DFT code's without it, plus the changes that VASP finds in r²SCAN, since our DFT code can't add it with our PAW files that hold 4f electrons in the core."], "caution": "Some of these results are doubtful; see the notes after them.", "structure": {"cell": {"a": 7.655, "b": 13.268, "c": 8.399, "beta": 107.69}, "sites": [["Tl", "2a", 0, 0, 0], ["Tl", "4g", 0, 0.3309, 0], ["Dy", "4h", 0, 0.1664, 0.5], ["Sb", "2d", 0, 0.5, 0.5], ["Te", "4i", 0.2402, 0, 0.717], ["Te", "8j", 0.2373, 0.3339, 0.7142]], "relaxed_in": "r²SCAN+rVV10", "before_relaxation": {"source": "a calculated one from the Alexandria database", "space_group": "C2/m", "cell": {"a": 7.747, "b": 13.429, "c": 8.508, "beta": 107.67}, "sites": [["Tl", "2a", 0, 0, 0], ["Tl", "4g", 0, 0.3313, 0], ["Dy", "4h", 0, 0.1665, 0.5], ["Sb", "2d", 0, 0.5, 0.5], ["Te", "4i", 0.2392, 0, 0.7142], ["Te", "8j", 0.2366, 0.3338, 0.7117]]}}, "values": {"formation_energy_eV_per_atom": -0.899, "energy_above_hull_meV_per_atom": 6, "band_gap_eV": 0.48, "gap_is_direct": false, "least_direct_gap_eV": 1.05, "density_g_per_cm3": 7.46, "volume_Å3_per_atom": 33.86, "magnetic_order_without_4f_moments": "none", "formation_energy_with_spin_orbit_eV_per_atom": -0.863, "band_gap_with_spin_orbit_eV": 0.28, "least_direct_gap_with_spin_orbit_eV": 0.89, "dimensions_of_bonding": 3, "is_polar": false, "nearest_neighbours_Å": {"Sb–Te": 3.07, "Dy–Te": 3.08, "Tl–Te": 3.41}, "neighbours": {"Tl1": "6 Te (2 at 3.42 and 4 at 3.43 Å) [TlTe₆ octahedron, angles 80 to 100°]", "Tl2": "6 Te (2 at 3.41, 2 at 3.42 and 2 at 3.43 Å) [TlTe₆ octahedron, angles 80 to 100°]", "Dy": "6 Te (4 at 3.08 and 2 at 3.09 Å) [DyTe₆ octahedron]", "Sb": "6 Te (4 at 3.07 and 2 at 3.08 Å) [SbTe₆ octahedron]", "Te1": "1 Sb at 3.08 Å, 2 Dy at 3.09 Å and 3 Tl (1 at 3.42 and 2 at 3.43 Å)", "Te2": "1 Sb at 3.07 Å, 2 Dy at 3.08 Å and 3 Tl (1 at 3.41, 1 at 3.42 and 1 at 3.43 Å)"}, "lowest_mixture_of_other_formulas": [{"formula": "TlDyTe2", "space_group": "R-3m", "share_of_atoms": 0.667, "formation_energy_eV_per_atom": -1.236, "structure_is_from": "the Materials Project"}, {"formula": "TlSbTe2", "space_group": "R-3m", "share_of_atoms": 0.333, "formation_energy_eV_per_atom": -0.243, "structure_is_from": "the Materials Project"}], "energy_above_that_mixture_meV_per_atom": 6}, "notes_on_the_results": {"notes": ["With a gap as narrow as this crystal's, r²SCAN+rVV10 can put the wrong valley lowest, as it does in Ge.", "Through its 6 Te, each Tl shares edges with 6 Tl, 4 Dy and 2 Sb, and corners with 4 Dy and 2 Sb. Through its 6 Te, Dy shares edges with 6 Tl, 3 Dy and 3 Sb, and corners with 6 Tl. Through its 6 Te, Sb shares edges with 6 Tl and 6 Dy, and corners with 6 Tl.", "The formation energy is relative to hcp Tl, hcp Dy (taken without spin, though weak 5d moments would lower that metal by about 20 meV per atom in r²SCAN with 4f frozen), rhombohedral Sb and trigonal Te.", "No moments survive from a start with parallel spins.", "The band gap is indirect, from the zone-boundary point k = (0, 0, 0.5) to the zone-boundary point k = (0, 1, 0). The least direct gap lies at the zone-boundary point k = (0, 0, 0.5). Here k is in the reciprocal axes of the conventional cell.", "In VASP's r²SCAN, the gap with spin–orbit coupling is 0.32 eV, against 0.52 eV without it. Its band edges weren't searched for again with spin–orbit coupling, so its gap with that may be too wide."], "on_the_method": {"known_error": "On compounds with a large volume per atom in our tests, it missed measured formation enthalpies by 0.06 eV per atom and volumes by 1.7% on average. Its competing phases and elements may have used any of our builds. Put on one zero, their energies agreed within 0.13 meV per atom in nine of ten, but about one magnetic run in fifty ended in another state."}}, "run_times": {"relaxation_and_ground_state": ["The learned potential PET-OMat, first guess at the structure, which DFT may not use (12 atoms): 8 s on 4 vCPUs (AMD EPYC).", "Our DFT code, r²SCAN+rVV10 single point (12 atoms, 3×3×3 k-mesh, spin-polarised): 62 s on 4 vCPUs (Intel Xeon).", "Our DFT code, r²SCAN+rVV10 single point (12 atoms, 128 k-points): 16 s on 16 vCPUs (Intel Xeon).", "Our DFT code, r²SCAN+rVV10 relaxation, 2 runs (12 atoms): 13 s (100 k-points, 2 steps) and 17 s (48 k-points, 6 steps) on 16 vCPUs (Intel Xeon).", "Our DFT code, r²SCAN+rVV10 single point with band energies, 2 runs (12 atoms, 4×4×4 k-mesh): 5 s (bands at 20 k-points) and 15 s (bands at 119 k-points) on 16 vCPUs."]}}